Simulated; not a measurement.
{"formula": "LaCoGe2", "space_group": "Cmcm", "property": "vacancy", "of": {"defect": "Ge vacancy", "site": ["Ge", "4c", 0, 0.4561, 0.25], "charge": 0}, "method": {"name": "r²SCAN supercell, relaxed in a fixed cell", "program": "dft", "known_error": "In 25 pure metals the vacancy's energy was 0.3 eV from the measured one on average and up to 1.1 eV off; no alloy or metallic compound was checked, and of magnetic compounds only two oxides, whose O vacancies were 0.3 and 0.9 eV too high."}, "notes": ["It is in an antiferromagnetic supercell of 64 atoms that repeats every 10.7 Å.", "In the compound the chemical potential of Ge is at most its element's, and wherever it is lower, the vacancy costs less by as much.", "An element's sites are numbered in the order in which the structure lists them."], "caution": "The crystal's structure or ground state is in some doubt; see the notes after the results.", "structure": {"cell": {"a": 4.322, "b": 17.033, "c": 4.217}, "sites": [["La", "4c", 0, 0.11, 0.25], ["Co", "4c", 0, 0.3195, 0.25], ["Ge", "4c", 0, 0.4561, 0.25], ["Ge", "4c", 0, 0.7499, 0.25]], "relaxed_in": "r²SCAN", "starting_structure": "a calculated one from the Materials Project"}, "values": {"formation_energy_with_its_atom_put_in_its_element_eV": 1.95, "the_same_with_no_atom_moved_eV": 2.05, "element_as": "Ge (space group Fd-3m)", "change_of_net_moment_muB": 0.2}, "ground_state": {"method": "r²SCAN", "program": "dft", "energy_above_hull_meV_per_atom": 0, "magnetic_order": "antiferromagnetic"}, "notes_on_the_results": {"notes": ["Of the sites that DFT relaxed, the cheapest is Ge1.", "Relaxing moves the nearest atoms: 1 Co by 0.08 Å outwards; 2 Ge by under 0.01 Å.", "A learned potential (PET-OMat) gave DFT its first guesses, and found no other low minimum by pushing the atoms around this vacancy. Also relaxed: Ge2, 0.31 eV higher (its largest move is Ge's 0.07 Å). That comparison is only on the relaxation's coarser k-points.", "The remaining notes are on the crystal's structure and ground state.", "Only some starts reach its moments, and DFT often gives such a metal moments that the real one lacks, so this one's may not be real.", "In its magnetic order, a distortion strains the crystal by up to 0.3%, which is averaged out in the structure that is given."]}, "run_times": {"this_property": ["The learned potential PET-OMat, relaxations of a supercell with a vacancy (63 atoms, 2 defect positions): 42 s on 16 vCPUs (AMD EPYC).", "r²SCAN relaxation in a fixed cell, 4 runs (18 k-points, spin-polarised): from 6.8 min (64 atoms, 4 steps) to 10 min (63 atoms, 6 steps) on 16 vCPUs (Intel Xeon), summing to 34 min.", "r²SCAN single point, 5 runs (spin-polarised): from 23 s (16 atoms, 72 k-points) to 30 min (63 atoms, 144 k-points) on 16 vCPUs, summing to 42 min.", "Together these used 20 vCPU-hours.", "Its runs, timed or not, include those on the perfect crystal, but not any shared ones behind its element's energy."]}}